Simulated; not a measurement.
{"property": "core-level binding energies and their shifts (XPS)", "surface": "hydroxylated monoclinic HfO₂(-111), with 2.3 terminal OH and 2.3 bridging OH per nm²", "species": "AcOH (acetic acid), after a reaction on the surface. It is split into C2H3O2 (bonded to the surface's Hf) and H (bonded to the surface's O). Within the adsorbate 1 O–H bond opened. Within the slab 1 Hf–O bond opened and 1 Hf–O bond formed.", "structure_from": "r²SCAN+rVV10 in our DFT code relaxed it, after a search with a learned potential. That search was for the whole adsorbate and met this product on the way, so other products may lie lower, and the barrier to it wasn't calculated. In that functional it lies at -2.51 eV from the clean slab and the free adsorbate.", "series": ["Core levels of the products of the adsorption of the carboxylic acids, RCOOH, on hydroxylated monoclinic HfO₂(-111), with 2.3 terminal OH and 2.3 bridging OH per nm², changing the group R", "Core levels of the products of the adsorption of AcOH on hydroxylated crystalline oxides, changing the oxide", "Core levels of the products of the adsorption of AcOH on hydroxylated HfO₂, changing its form and face", "Core levels of the products of the adsorption of AcOH on the metals, nitrides and oxides that meet in selective deposition, changing the surface", "Core levels of the products of the adsorption of AcOH on monoclinic HfO₂(-111), changing how the surface is ended"], "slab": "The slab was cut from the bulk crystal, with 3 trilayers, of which the lowest is held. Water was split on it, at places that were sought with the learned potential PET-MAD and ranked in r²SCAN+rVV10. Its back has the same ending, which is held too. Here its cell has 16 H, 80 O, 36 Hf and 2 C in all, on 1.31 nm², which makes 0.76 of the added species per nm². A terminal OH can lean over to bridge two Hf at almost no change of energy, so an adsorbate can move it. On the like face of ZrO₂ every OH is bridging.", "definition": "A binding energy is the energy that takes one electron out of that atom's core shell, with the other electrons relaxed and the nuclei held, as in the main line of an X-ray photoelectron spectrum (XPS). It counts from the clean face's vacuum level, with the substrate's own lines held where they are on the clean face, as spectra are aligned in practice. A measured spectrum counts from the sample's Fermi level, and so lies several eV lower, so it's the distances between the lines here, the substrate's included, that compare with one. A shift is this line less the other, so that a positive one is a higher binding energy. Its initial-state part is the change in the depth of the shell's Kohn–Sham level without a hole, and its final-state part is the rest, which is negative where the hole is better screened. Satellites, multiplets and vibrations are left out.", "method": "Plane-wave PAW DFT in VASP 6.6.1, in r²SCAN, HSE06 and PBEsol, all on that one structure, with a cutoff of 450 eV, real-space projectors, Gaussian smearing of 0.05 eV, the Γ point, and the Coulomb kernel cut off across the vacuum. The PAW files are H, O, Hf_sv_GW and C. Each energy is the difference of two self-consistent total energies, with and without the hole (ΔSCF). The hole is spherical and has no spin, and the rest of the core is frozen. The runs have no spin. The electron leaves the slab. Our own classical correction turns the thin slab, with a hole in every cell, into a thick solid with one hole. It treats the hole as a charge in a layered dielectric (after Komsa and Pasquarello, Phys. Rev. Lett. 110, 095505, 2013), whose permittivity is the slab's own answer to a field in r²SCAN. With a hole the bands' fillings are held, with few or no empty bands, so VASP's warnings of too few bands and of their order are expected. The energy is minimised until a step gains under 3 meV, or for at most 16 steps (twice, if those still gain over 30), in PBEsol from the ground state's orbitals, and then in each other functional from the last one's. That aims at the state which grows out of the ground state, though where the hole pulls an empty level down, electrons can drift into it. Charges are Bader's, from critic2, and count the hole's own. They're only a rough guide to a shift, since a hole makes its atom's basin swell, and the border between two atoms of one element moves easily. So a species' gain of Bader electrons overstates what the hole draws from the slab, most of all where its atom is bonded to the surface. A bond here is a distance within about 0.4 Å of the sum of two covalent radii.", "scale": "The calculation gives only differences, so each functional is made to match one measured line of each element, which no shift depends on: O 1s at 539.9 eV in H2O gas (as given by Ozaki et al., 2016); C 1s at 290.84 eV in CH4 gas (as given by Wang and Chong, 2025); Hf 4f7/2 at 14.2 eV from the Fermi level in hafnium (as given by the X-Ray Data Booklet), with HSE06 made to match r²SCAN on HfCl4 gas instead. ", "known_errors": "Our lab check was on OH, water and small molecules on oxides, half of them on TiO₂. r²SCAN missed 14 measured shifts between two lines of one element in one sample by 0.30 eV on average, or 11% of their mean size (HSE06 by 0.31 eV and PBEsol by 0.29 eV), and by 1.1 at most, and had the right sign in 14 of the 14 of 0.2 eV or more. It missed 4 distances between lines of unlike elements by 0.34 eV on average, or 0.16% (HSE06 by 0.26 eV and PBEsol by 0.53 eV), and by 0.5 at most. That met our own marks. It had no case like this one, with such a species on this sort of substrate, so these values' errors may be larger. A transition metal's own line in a compound is less sure: r²SCAN missed 6 measured shifts of Ti, Cr, Fe and Co between gases by 0.45 eV on average, or 18% (HSE06 by 0.30 eV). The scale of Hf is set in a metallic crystal, and carries over to other materials less well. On such scales r²SCAN's binding energies of gases were off from measurements by -0.1 to +0.1 eV for Sn, -1.2 to -0.3 eV for Ti, -1.1 to -0.3 eV for Cr, +0.3 to +0.4 eV for Fe and +0.2 to +0.9 eV for Co (at most 0.3%), and no other element was tested. A distance between such a line and another element's has that error too, and shifts between like compounds should be surer. On the molecules by which we chose the PAW files, r²SCAN's shifts differed on average from those of all-electron PySCF, whose whole core relaxes, by 0.03 eV for O (2%; 8 molecules; 0.05 eV in the final-state part alone), 0.05 eV for C (1%; 10 molecules; 0.03 eV in the final-state part alone) and 0.04 eV for Hf (2%; 3 molecules; 0.25 eV in the final-state part alone). In tests on a few insulators and semiconductors, a line moved by 0.03 eV on average and 0.16 at most with the holes twice as far apart, at the same coverage (21 holes, in PBEsol); by 0.03 eV on average and 0.10 at most with a thicker slab (9 holes, in PBEsol); by 0.01 eV on average and 0.08 at most with a finer k-mesh (15 holes, in PBEsol); by 0.03 eV on average and 0.13 at most with a cutoff of 600 eV and exact projectors (9 holes, in r²SCAN). Between our thin slabs of one compound, the distance of the substrate's own lines from each other varies by up to about 0.4 eV (0.7 in SrTiO₃). No shift of a surface species from a free molecule was checked against measurements, and such a one also has the error of the face's vacuum level. The lines are for this coverage, and include the field of the species in the other cells. In three PBEsol tests outside metals, a quarter of the coverage moved a line by 0.14 to 0.37 eV, or 14 to 27% of the species' change to the vacuum level. A line also depends on its structure: bonds 0.02 Å shorter moved one molecule's Hf 4f by 0.22 eV.", "substrate": {"about": "Its own lines are of a hole on one atom near the clean slab's middle, which is only 5 Å under its outermost atoms, moved by their initial-state shifts to the mean of that element's atoms there.", "binding_energy_eV": {"Hf 4f7/2": {"r²SCAN": 21.33, "HSE06": 21.31, "PBEsol": 20.97}, "O 1s": {"r²SCAN": 535.2, "HSE06": 535.2, "PBEsol": 535.35}}, "standard_deviation_of_those_atoms'_levels_in_r²SCAN_eV": {"Hf": 0.05, "O": 0.21}, "electronic_permittivity_in_the_slab's_middle_in_r²SCAN": 4.5, "change_of_the_vacuum_level_from_the_clean_face's_in_r²SCAN_eV": -0.58}, "lines": [{"line": "O 1s", "atom": "O1", "which_is": "O in C2H3O2, bonded to C, and to Hf of the surface", "atoms_like_it_with_itself": 2, "bond_lengths_ang": {"C": [1.25], "surface Hf": [2.2]}, "height_over_the_clean_face's_outermost_heavy_atom_ang": 0.3, "binding_energy_eV": {"r²SCAN": 537.22, "HSE06": 537.21, "PBEsol": 537.24}, "shifts": [{"from": "the substrate's own line", "eV": {"r²SCAN": 2.02, "HSE06": 2.01, "PBEsol": 1.9}, "initial-state_part_in_r²SCAN_eV": 0.92, "final-state_part_in_r²SCAN_eV": 1.1}, {"from": "free AcOH's O bonded to C", "eV": {"r²SCAN": -0.96, "HSE06": -0.99, "PBEsol": -1.02}, "initial-state_part_in_r²SCAN_eV": 0.88, "final-state_part_in_r²SCAN_eV": -1.84}], "in_r²SCAN": {"bader_charge_without_and_with_the_hole_e": [-1.25, -0.73], "species'_gain_of_bader_electrons_with_the_hole": 0.19, "correction_for_the_hole's_images_already_included_eV": 2.58}}, {"line": "C 1s", "atom": "C2", "which_is": "C in C2H3O2, bonded to 2 O and C", "atoms_like_it_with_itself": 1, "bond_lengths_ang": {"O": [1.25, 1.28], "C": [1.5]}, "height_over_the_clean_face's_outermost_heavy_atom_ang": 0.8, "doubt": "Its energy was slow to settle, probably as electrons drifted into a level that the hole pulls down. So every functional's value may include some or all of that transfer, and a measured line may be split, or lie higher. ", "binding_energy_eV": {"r²SCAN": 293.95, "HSE06": 294.27, "PBEsol": 293.76}, "shifts": [{"from": "free AcOH's C bonded to 2 O and C", "eV": {"r²SCAN": -1.31, "HSE06": -1.21, "PBEsol": -1.4}, "initial-state_part_in_r²SCAN_eV": 0.66, "final-state_part_in_r²SCAN_eV": -1.97}], "in_r²SCAN": {"bader_charge_without_and_with_the_hole_e": [1.65, 0.48], "species'_gain_of_bader_electrons_with_the_hole": 0.28, "correction_for_the_hole's_images_already_included_eV": 2.6}}, {"line": "C 1s", "atom": "C3", "which_is": "C in C2H3O2, bonded to 3 H and C", "atoms_like_it_with_itself": 1, "bond_lengths_ang": {"H": [1.09, 1.09, 1.09], "C": [1.5]}, "height_over_the_clean_face's_outermost_heavy_atom_ang": 2.2, "binding_energy_eV": {"r²SCAN": 290.72, "HSE06": 290.78, "PBEsol": 290.65}, "shifts": [{"from": "free AcOH's C bonded to 3 H and C", "eV": {"r²SCAN": -0.86, "HSE06": -0.83, "PBEsol": -0.91}, "initial-state_part_in_r²SCAN_eV": 0.3, "final-state_part_in_r²SCAN_eV": -1.16}], "in_r²SCAN": {"bader_charge_without_and_with_the_hole_e": [0.03, -1.11], "species'_gain_of_bader_electrons_with_the_hole": 0.14, "correction_for_the_hole's_images_already_included_eV": 2.9}}, {"line": "Hf 4f7/2", "atom": "Hf4", "which_is": "surface Hf bonded to 6 O, and to O of the species", "atoms_like_it_with_itself": 2, "bond_lengths_ang": {"O": [2.07, 2.1, 2.15, 2.16, 2.18, 2.26], "species O": [2.2]}, "height_over_the_clean_face's_outermost_heavy_atom_ang": -1.8, "binding_energy_eV": {"r²SCAN": 21.45, "HSE06": 21.44, "PBEsol": 21.09}, "shifts": [{"from": "the substrate's own line", "eV": {"r²SCAN": 0.12, "HSE06": 0.14, "PBEsol": 0.12}, "initial-state_part_in_r²SCAN_eV": 0.05, "final-state_part_in_r²SCAN_eV": 0.07}], "in_r²SCAN": {"bader_charge_without_and_with_the_hole_e": [2.67, 2.82], "correction_for_the_hole's_images_already_included_eV": 2.29}}, {"line": "O 1s", "atom": "O5", "which_is": "surface O bonded to 2 H and Hf", "atoms_like_it_with_itself": 1, "bond_lengths_ang": {"H": [0.97, 1.01], "Hf": [2.28]}, "hydrogen_bonds": ["donated to O, 1.65 Å from the H"], "height_over_the_clean_face's_outermost_heavy_atom_ang": 0.4, "binding_energy_eV": {"r²SCAN": 538.47, "HSE06": 538.49, "PBEsol": 538.37}, "shifts": [{"from": "the substrate's own line", "eV": {"r²SCAN": 3.27, "HSE06": 3.29, "PBEsol": 3.02}, "initial-state_part_in_r²SCAN_eV": 1.34, "final-state_part_in_r²SCAN_eV": 1.93}], "in_r²SCAN": {"bader_charge_without_and_with_the_hole_e": [-1.33, null], "correction_for_the_hole's_images_already_included_eV": 2.51}}, {"line": "Hf 4f7/2", "atom": "Hf6", "which_is": "surface Hf bonded to 7 O", "atoms_like_it_with_itself": 1, "bond_lengths_ang": {"O": "2.05 to 2.28"}, "height_over_the_clean_face's_outermost_heavy_atom_ang": -1.8, "binding_energy_eV": {"r²SCAN": 21.5, "HSE06": 21.5, "PBEsol": 21.14}, "shifts": [{"from": "the substrate's own line", "eV": {"r²SCAN": 0.18, "HSE06": 0.19, "PBEsol": 0.16}, "initial-state_part_in_r²SCAN_eV": 0.07, "final-state_part_in_r²SCAN_eV": 0.11}], "in_r²SCAN": {"bader_charge_without_and_with_the_hole_e": [2.66, 2.81], "correction_for_the_hole's_images_already_included_eV": 2.27}}], "agreement_of_the_functionals": {"shifts_whose_sign_they_agree_on": 7, "shifts_whose_sign_they_disagree_on": 0, "their_mean_span": "0.11 eV, or 9% of the shifts' mean size"}, "clean_face's_top_atoms'_binding_energies_in_r²SCAN_eV": ["O bonded to H and Hf, 0.0 Å deep: 535.96", "Hf bonded to 7 O, 1.9 Å deep: 21.28", "Hf bonded to 7 O, 2.2 Å deep: 21.59", "O bonded to H and 2 Hf, 0.6 Å deep: 536.22", "O bonded to 3 Hf, 1.3 Å deep: 534.75", "O bonded to 3 Hf, 1.2 Å deep: 535.15", "Hf bonded to 6 O, 1.9 Å deep: 21.52", "O bonded to 4 Hf, 2.8 Å deep: 535.51", "O bonded to 3 Hf, 2.0 Å deep: 534.75", "O bonded to 3 Hf, 1.7 Å deep: 535.11", "O bonded to 3 Hf, 3.2 Å deep: 535.19"], "structure": {"about": "In Å, with z along the outward normal. The atoms with lines are numbered, and the rest of the species and the slab's nearest atoms follow.", "cell_ang": [[11.87, 0.0, 0.0], [-4.945, 11.033, 0.0], [0.0, 0.0, 24.0]], "atoms": ["O1 0.00 0.00 0.00", "C2 1.12 -0.29 0.48", "C3 1.37 0.01 1.93", "Hf4 -0.72 0.12 -2.07", "O5 5.52 -3.56 0.09", "Hf6 4.85 -3.56 -2.09", "O 2.10 -0.80 -0.18", "H 0.44 0.01 2.49", "H 1.81 1.01 1.98", "H 2.09 -0.69 2.35", "H 5.83 -2.66 0.25", "H 6.34 -4.14 0.14", "O 4.91 -3.83 -4.13", "O -0.70 -0.18 -4.12", "O 1.27 0.72 -2.30", "O 6.89 -2.98 -2.19", "O 3.61 -5.17 -1.44", "O 5.99 -5.37 -2.18", "O -1.98 -1.51 -1.45", "Hf 2.37 -1.11 -2.30", "O -1.15 2.18 -1.63", "O 4.38 -1.50 -1.60", "O 0.43 -1.74 -2.16", "O 2.80 -3.12 -2.87", "O -2.79 0.55 -2.89", "O 7.65 -5.08 -0.22", "H 1.31 -3.60 -0.31", "H -2.66 1.80 0.23", "H 8.45 -5.08 0.32", "Hf 7.98 -4.82 -2.26", "Hf 1.86 -5.12 -2.53", "Hf 3.16 -3.00 -5.00", "Hf -3.74 -1.41 -2.53", "Hf 4.72 -6.97 -1.99"]}, "run_times": ["the ground state of a slab in VASP, in PBEsol and then r²SCAN and then HSE06, with its answer to a field (134 atoms): 5,283 s on 16 vCPUs (AMD EPYC).", "a core hole of a slab in VASP, in PBEsol and then r²SCAN and then HSE06, 6 runs (134 atoms): 1,681 to 2,487 s each on 16 vCPUs (AMD EPYC, Intel Xeon)."]}